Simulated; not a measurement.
{"formula": "HfZrTiIr", "space_group": "Imm2", "property": "plasma frequency and Fermi velocity", "method": {"name": "r²SCAN", "program": "The DFT code and BoltzTraP2 26.3.1", "known_error": "In our tests on 28 metals, its plasma frequencies missed the measured ones by 13% in the median and were mostly too high, most of all in the magnets Fe and FeSn, at 1.7 and 2.6 times the measured."}, "notes": ["BoltzTraP2 interpolated the bands from 608 irreducible k-points. The sums over the Fermi surface are at 300 K, without spin–orbit coupling. The plasma frequency is Drude's, unscreened. All electrons are taken to have one mean free path λ, which isn't calculated. Correlations that make electrons heavier are left out.", "These are the figures of the magnetic order that is given, and can change much with that order.", "The remaining notes are on the crystal's structure and ground state.", "r²SCAN can give a metal moments that are too large, or that the real one lacks, and can choose the wrong order."], "structure": {"cell": {"a": 3.344, "b": 4.545, "c": 9.696}, "sites": [["Hf", "2a", 0, 0, 0], ["Zr", "2b", 0, 0.5, 0.2331], ["Ti", "2b", 0, 0.5, 0.7706], ["Ir", "2a", 0, 0, 0.4944]], "relaxed_in": "r²SCAN", "starting_structure": "a calculated one from the Alexandria database"}, "values": {"plasma_frequency_eV": 3.7, "rms_fermi_velocity_1e5_m_per_s": 3.57, "resistivity_times_mean_free_path_1e-16_ohm_m2": 14.0, "lowest_plasma_frequency_eV": 2.61, "highest_plasma_frequency_eV": 4.82, "resistivity_times_mean_free_path_along_best_axis_1e-16_ohm_m2": 8.37, "resistivity_times_mean_free_path_along_worst_axis_1e-16_ohm_m2": 28.0}, "ground_state": {"method": "r²SCAN", "program": "dft", "energy_above_hull_meV_per_atom": 96, "magnetic_order": "antiferromagnetic"}, "notes_on_the_results": {"notes": ["The plasma frequency is 4.82 eV along a, 3.32 along b and 2.61 along c, with a root mean square of 3.70. On their own k-mesh, these sums have 0.76 states per eV and atom at the Fermi level.", "The resistivity times λ is 8.37 × 10⁻¹⁶ Ω m² along a, 16.8 along b and 28.0 along c, with a harmonic mean of 14.0."]}, "run_times": {"this_property": ["r²SCAN single point with band energies, 5 runs (8 atoms, 1,536 k-points, spin-polarised): from 57 s (bands at 100 k-points) to 99 s (bands at 320 k-points) on 16 vCPUs (AMD EPYC), summing to 7.2 min.", "BoltzTraP2, band interpolation and Boltzmann transport, 3 runs (8 atoms): from 8 s (16 bands, 100 irreducible k-points) to 10 s (18 bands, 608 irreducible k-points) on 4 vCPUs (AMD EPYC), summing to 27 s.", "Together these used 1.9 vCPU-hours."]}}